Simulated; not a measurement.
{"material": "Sc₂Pt on 3C-SiC(110)", "family": "contacts to silicon carbide", "design": {"semiconductor": "3C-SiC", "face": "(110)", "contact": "Sc2Pt"}, "name": "Sc₂Pt on 3C-SiC(110)", "semiconductor": "3C-SiC", "semiconductor_face": "(110)", "contact": "Sc2Pt", "contact_structure": "relaxed from COD 2106085", "contact_space_group": "Pnma", "spin": "none, so any magnetic order is left out", "terminating_element": null, "segregated_element": null, "method": "Periodic cells of alternating semiconductor and contact, each with two interfaces and its own orientation of the contact, which takes the strain. The learned potential PET-MAD chose each cell's endings and arrangement. Our DFT code then relaxed all but the semiconductor's middle in r²SCAN (PAW, 480 eV). A barrier joins r²SCAN's Fermi level to the bulk's HSE06 band edges through the electrostatic potential in that middle, with spin–orbit coupling in the valence edge. It and the interface energy are means of the cell's two interfaces. The interface energy is against the bulk semiconductor and the strained contact, whose strain energy is the learned potential's, at the chemical potentials given, which are in the middle of any range that is left free, and against the pure element for any added atoms. That with no reservoir has each cell at the potentials that favour it least, of those that the two crystals allow. A relaxation has settled once its forces are under 0.12 eV/Å and the next step promises under 0.03 eV, or once they are under 0.35 eV/Å and two steps have gained under 0.03 eV.", "check_against_measurements": {"summary": "This method failed its comparison with measurements on such contacts. Against 8 published barriers of cleanly laid or reacted contacts on bare 6H-SiC, it was 0.39 eV off (root mean square), and 0.18 eV too high on average. Seven more, on oxygen-covered 3C-SiC, were 0.71 eV too low. Over all 15, the difference between two contacts was 0.51 eV off, which is worse than the 0.41 eV of predicting none, and had the right sign in only 12 of 23 pairs that differ by 0.2 eV or more. Most compounds, and interface energies, are unchecked. The calculated gaps are 0.11 to 0.14 eV under the measured ones in Hara's thesis (Kyoto University). So these values are this method's, and aren't known to be a real contact's.", "properties": {}}, "notes": ["every interface is clean and at 0 K; the search lets the outer 3 to 4 Å of each crystal mix, which for a reactive metal can take up most or all of the contact, as that may be only 11 Å thick", "the search is short and can miss the lowest arrangement, and the barriers have no image lowering or band bending", "the k-mesh is shifted to leave out the zone's centre, so states at a band's very edge aren't sampled; a negative barrier means that the Fermi level lies in the band, and its size is rough", "VASP supplied the band edges' small steps from the k-mesh to the true extrema, and the spin–orbit shift"], "electron_barrier_eV": 0.49, "hole_barrier_eV": 1.73, "hse06_band_gap_eV": 2.22, "interface_energy_J_per_m2": 1.33, "interface_energy_with_no_reservoir_J_per_m2": 1.5, "values_are": "means over the cells", "cells_without_a_result": 0, "barrier_standard_error_eV": 0.19, "barrier_standard_error_is": "from the 0.27 eV by which such a contact's cells usually scatter", "chemical_potentials_against_the_elements_eV": {"Si": -0.36, "C": -0.36, "Sc": -0.81, "Pt": -1.61}, "cells": [{"contact_face": "(001)", "contact_strains_percent": [-3.2, -6.8], "area_angstrom2": 53.6, "formula": "C60Pt16Sc30Si62", "electron_barrier_eV": 0.47, "hole_barrier_eV": 1.75, "interface_energy_J_per_m2": 1.28, "k_mesh": [4, 4, 1], "largest_force_eV_per_angstrom": 0.082, "relaxation_settled": true, "thickest_mixed_layer_angstrom": 0.2, "contact_atoms": 46, "contact_atoms_over_3.6_angstrom_from_the_semiconductors": 30, "structure_from_the_learned_potential": {"lattice_angstrom": [[6.157, 4.354, 0.0], [-6.157, 4.354, 0.0], [-0.28, -2.164, 39.89]], "species": ["Sc", "Sc", "Pt", "Pt", "Sc", "Sc", "Sc", "Sc", "Pt", "Pt", "Si", "Sc", "C", "Si", "C", "Si", "C", "C", "Si", "Si", "C", "Si", "Si", "Si", "C", "C", "Si", "C", "C", "C", "C", "Si", "C", "Si", "Si", "Si", "Si", "C", "Si", "C", "Si", "C", "Si", "C", "Si", "C", "Si", "C", "Si", "C", "Si", "C", "Si", "C", "Si", "C", "Si", "C", "Si", "C", "Si", "C", "Si", "C", "Si", "C", "Si", "C", "Si", "C", "Si", "C", "Si", "C", "Si", "C", "Si", "C", "Si", "C", "Si", "C", "Si", "C", "Si", "C", "Si", "C", "Si", "C", "Si", "C", "Si", "C", "Si", "C", "Si", "C", "Si", "C", "Si", "Si", "C", "Si", "Si", "C", "C", "C", "Si", "C", "Si", "Si", "C", "C", "C", "Si", "Si", "C", "C", "C", "Si", "Si", "Si", "C", "Si", "C", "Si", "C", "Si", "C", "Si", "C", "Sc", "Si", "Pt", "Pt", "Sc", "Sc", "Sc", "Sc", "Pt", "Pt", "Sc", "Sc", "Sc", "Sc", "Pt", "Pt", "Sc", "Sc", "Sc", "Sc", "Pt", "Pt", "Sc", "Sc", "Sc", "Sc", "Pt", "Pt", "Sc", "Sc", "Sc", "Sc", "Pt", "Pt", "Sc", "Sc"], "cartesian_positions_angstrom": [[-2.551, 2.39, -14.386], [-2.224, 6.727, -14.23], [0.4, 6.696, -14.1], [0.116, 2.372, -13.908], [1.789, 4.461, -13.093], [-4.423, 4.601, -13.116], [-1.398, 4.205, -12.249], [4.781, 4.948, -12.178], [-3.453, 2.557, -11.771], [3.32, 2.604, -11.73], [0.892, 2.373, -11.427], [0.003, 6.652, -11.296], [-1.519, 5.313, -10.1], [-3.163, 4.337, -10.051], [1.568, 5.448, -10.034], [3.098, 4.37, -10.0], [-1.569, 1.143, -9.992], [1.518, 1.196, -9.946], [0.126, 4.251, -9.957], [-0.01, 0.166, -9.934], [-0.006, 7.575, -8.539], [-1.545, 6.473, -8.53], [-1.562, 2.199, -8.486], [1.56, 6.522, -8.486], [3.104, 3.249, -8.468], [-3.103, 3.287, -8.469], [1.556, 2.204, -8.398], [0.005, 3.253, -8.402], [-1.539, 5.442, -6.949], [-1.539, 1.096, -6.94], [1.545, 5.441, -6.94], [-0.011, -0.008, -6.949], [-4.621, 5.429, -6.915], [3.093, 4.354, -6.926], [-3.081, 4.353, -6.923], [0.001, 4.366, -6.902], [1.543, 6.531, -5.391], [0.0, 3.267, -5.38], [-1.542, 6.53, -5.396], [-3.075, 3.264, -5.39], [-1.536, 2.175, -5.388], [3.077, 3.263, -5.391], [1.536, 2.175, -5.378], [-0.002, 7.616, -5.405], [-3.079, 4.354, -3.848], [1.539, 5.442, -3.848], [0.0, 0.0, -3.848], [-1.539, 5.442, -3.848], [0.0, 4.354, -3.848], [-1.539, 1.088, -3.848], [3.079, 4.354, -3.848], [1.539, 1.088, -3.848], [-1.539, 6.531, -2.309], [-3.079, 3.265, -2.309], [1.539, 2.177, -2.309], [0.0, 7.619, -2.309], [1.539, 6.531, -2.309], [0.0, 3.265, -2.309], [-1.539, 2.177, -2.309], [3.079, 3.265, -2.309], [-6.157, 4.354, -0.77], [-1.539, 5.442, -0.77], [3.079, 4.354, -0.77], [1.539, 1.088, -0.77], [-3.079, 4.354, -0.77], [1.539, 5.442, -0.77], [0.0, 4.354, -0.77], [-1.539, 1.088, -0.77], [1.539, 2.177, 0.77], [0.0, 7.619, 0.77], [-1.539, 2.177, 0.77], [3.079, 3.265, 0.77], [-1.539, 6.531, 0.77], [-3.079, 3.265, 0.77], [1.539, 6.531, 0.77], [0.0, 3.265, 0.77], [3.079, 4.354, 2.309], [1.539, 1.088, 2.309], [0.0, 4.354, 2.309], [-1.539, 1.088, 2.309], [-6.157, 4.354, 2.309], [-1.539, 5.442, 2.309], [-3.079, 4.354, 2.309], [1.539, 5.442, 2.309], [-1.539, 2.177, 3.848], [3.079, 3.265, 3.848], [1.539, 6.531, 3.848], [0.0, 3.265, 3.848], [1.539, 2.177, 3.848], [0.0, 7.619, 3.848], [-1.539, 6.531, 3.848], [-3.079, 3.265, 3.848], [-0.002, 4.352, 5.389], [-1.54, 1.086, 5.39], [-3.079, 4.357, 5.383], [1.54, 5.437, 5.385], [3.08, 4.35, 5.394], [-4.619, 5.444, 5.392], [0.0, -0.001, 5.389], [-1.539, 5.444, 5.395], [1.543, 6.526, 6.917], [-1.543, 2.174, 6.929], [-3.079, 3.266, 6.916], [1.535, 2.176, 6.935], [-1.536, 6.529, 6.94], [-0.004, 3.263, 6.93], [0.002, 7.616, 6.932], [3.081, 3.26, 6.946], [-3.079, 4.364, 8.442], [1.543, 5.426, 8.453], [0.003, 4.35, 8.466], [-0.014, -0.002, 8.47], [-1.54, 1.094, 8.479], [1.534, 1.085, 8.481], [-1.538, 5.438, 8.491], [3.089, 4.343, 8.489], [1.523, 6.553, 9.938], [-3.084, 3.249, 9.94], [0.025, 3.284, 10.014], [-0.025, 7.6, 10.012], [-1.517, 2.196, 10.026], [1.519, 2.164, 10.031], [-1.534, 6.469, 10.073], [3.084, 3.216, 10.074], [3.089, 4.51, 11.468], [1.562, 5.541, 11.481], [-3.203, 4.247, 11.497], [-1.515, 1.137, 11.527], [-0.019, 0.014, 11.547], [1.514, 1.091, 11.578], [0.086, 4.331, 11.6], [-1.561, 5.309, 11.646], [3.077, 2.297, 12.854], [2.171, 6.727, 12.958], [-0.257, 6.963, 13.296], [0.388, 2.574, 13.348], [4.452, 4.979, 13.711], [-1.681, 4.211, 13.802], [-4.883, 4.442, 14.663], [1.324, 4.638, 14.706], [-3.19, 2.384, 15.465], [2.631, 2.349, 15.652], [-0.898, 6.746, 15.784], [-0.525, 2.398, 15.951], [-2.724, 4.542, 17.093], [3.457, 4.581, 17.107], [-0.026, 0.172, 17.268], [-0.056, 4.62, 17.292], [1.456, 6.738, 17.967], [1.497, 2.408, 18.162], [-1.602, 6.744, 19.14], [-1.614, 2.387, 19.168], [-3.12, 4.573, 19.89], [3.03, 4.559, 19.904], [-5.737, 4.555, 20.04], [0.412, 4.585, 20.042], [2.36, 6.759, 21.391], [2.404, 2.373, 21.428], [-0.259, 6.739, 21.562], [-0.217, 2.396, 21.54], [-1.757, 4.533, 22.306], [4.408, 4.594, 22.279], [-4.834, 4.56, 23.467], [1.295, 4.581, 23.3], [-3.328, 2.432, 24.15], [2.798, 2.352, 24.198], [-0.684, 6.756, 24.337], [-0.653, 2.364, 24.356]]}, "structure_relaxed_in_r2scan": {"lattice_angstrom": [[6.157, 4.354, 0.0], [-6.157, 4.354, 0.0], [-0.403, -2.131, 40.057]], "species": ["Sc", "Sc", "Pt", "Pt", "Sc", "Sc", "Sc", "Sc", "Pt", "Pt", "Si", "Sc", "C", "Si", "C", "Si", "C", "C", "Si", "Si", "C", "Si", "Si", "Si", "C", "C", "Si", "C", "C", "C", "C", "Si", "C", "Si", "Si", "Si", "Si", "C", "Si", "C", "Si", "C", "Si", "C", "Si", "C", "Si", "C", "Si", "C", "Si", "C", "Si", "C", "Si", "C", "Si", "C", "Si", "C", "Si", "C", "Si", "C", "Si", "C", "Si", "C", "Si", "C", "Si", "C", "Si", "C", "Si", "C", "Si", "C", "Si", "C", "Si", "C", "Si", "C", "Si", "C", "Si", "C", "Si", "C", "Si", "C", "Si", "C", "Si", "C", "Si", "C", "Si", "C", "Si", "Si", "C", "Si", "Si", "C", "C", "C", "Si", "C", "Si", "Si", "C", "C", "C", "Si", "Si", "C", "C", "C", "Si", "Si", "Si", "C", "Si", "C", "Si", "C", "Si", "C", "Si", "C", "Sc", "Si", "Pt", "Pt", "Sc", "Sc", "Sc", "Sc", "Pt", "Pt", "Sc", "Sc", "Sc", "Sc", "Pt", "Pt", "Sc", "Sc", "Sc", "Sc", "Pt", "Pt", "Sc", "Sc", "Sc", "Sc", "Pt", "Pt", "Sc", "Sc", "Sc", "Sc", "Pt", "Pt", "Sc", "Sc"], "cartesian_positions_angstrom": [[-2.477, 2.343, -14.444], [-2.152, 6.658, -14.306], [0.461, 6.627, -14.065], [0.136, 2.286, -13.853], [1.876, 4.42, -13.23], [-4.348, 4.574, -13.242], [-1.4, 4.177, -12.187], [4.781, 4.925, -12.18], [-3.437, 2.562, -11.811], [3.327, 2.637, -11.824], [0.95, 2.397, -11.444], [0.019, 6.635, -11.286], [-1.511, 5.3, -10.113], [-3.187, 4.342, -10.067], [1.555, 5.446, -10.014], [3.084, 4.369, -10.036], [-1.588, 1.168, -10.009], [1.492, 1.202, -9.959], [0.118, 4.253, -9.921], [-0.03, 0.162, -9.944], [-0.016, 7.588, -8.525], [-1.553, 6.476, -8.535], [-1.575, 2.205, -8.487], [1.552, 6.527, -8.485], [3.097, 3.254, -8.476], [-3.114, 3.301, -8.464], [1.552, 2.203, -8.406], [0.002, 3.247, -8.383], [-1.544, 5.442, -6.945], [-1.546, 1.099, -6.939], [1.541, 5.443, -6.932], [-0.017, -0.004, -6.948], [-4.625, 5.431, -6.912], [3.088, 4.353, -6.935], [-3.086, 4.357, -6.922], [-0.003, 4.367, -6.896], [1.542, 6.531, -5.391], [-0.003, 3.266, -5.375], [-1.544, 6.532, -5.398], [-3.078, 3.266, -5.386], [-1.54, 2.176, -5.389], [3.075, 3.266, -5.391], [1.534, 2.177, -5.38], [-0.004, 7.618, -5.402], [-3.079, 4.354, -3.848], [1.539, 5.442, -3.848], [0.0, 0.0, -3.848], [-1.539, 5.442, -3.848], [0.0, 4.354, -3.848], [-1.539, 1.088, -3.848], [3.079, 4.354, -3.848], [1.539, 1.088, -3.848], [-1.539, 6.531, -2.309], [-3.079, 3.265, -2.309], [1.539, 2.177, -2.309], [0.0, 7.619, -2.309], [1.539, 6.531, -2.309], [0.0, 3.265, -2.309], [-1.539, 2.177, -2.309], [3.079, 3.265, -2.309], [-6.157, 4.354, -0.77], [-1.539, 5.442, -0.77], [3.079, 4.354, -0.77], [1.539, 1.088, -0.77], [-3.079, 4.354, -0.77], [1.539, 5.442, -0.77], [0.0, 4.354, -0.77], [-1.539, 1.088, -0.77], [1.539, 2.177, 0.77], [0.0, 7.619, 0.77], [-1.539, 2.177, 0.77], [3.079, 3.265, 0.77], [-1.539, 6.531, 0.77], [-3.079, 3.265, 0.77], [1.539, 6.531, 0.77], [0.0, 3.265, 0.77], [3.079, 4.354, 2.309], [1.539, 1.088, 2.309], [0.0, 4.354, 2.309], [-1.539, 1.088, 2.309], [-6.157, 4.354, 2.309], [-1.539, 5.442, 2.309], [-3.079, 4.354, 2.309], [1.539, 5.442, 2.309], [-1.539, 2.177, 3.848], [3.079, 3.265, 3.848], [1.539, 6.531, 3.848], [0.0, 3.265, 3.848], [1.539, 2.177, 3.848], [0.0, 7.619, 3.848], [-1.539, 6.531, 3.848], [-3.079, 3.265, 3.848], [0.001, 4.355, 5.385], [-1.536, 1.088, 5.388], [-3.075, 4.358, 5.379], [1.542, 5.441, 5.383], [3.083, 4.354, 5.391], [-4.614, 5.446, 5.388], [0.004, 0.001, 5.387], [-1.536, 5.447, 5.392], [1.55, 6.533, 6.913], [-1.535, 2.18, 6.925], [-3.072, 3.27, 6.908], [1.54, 2.182, 6.929], [-1.53, 6.536, 6.937], [0.002, 3.269, 6.923], [0.008, 7.621, 6.928], [3.086, 3.266, 6.942], [-3.071, 4.371, 8.429], [1.553, 5.436, 8.447], [0.013, 4.362, 8.457], [-0.004, 0.004, 8.469], [-1.527, 1.104, 8.475], [1.543, 1.093, 8.467], [-1.53, 5.446, 8.481], [3.101, 4.355, 8.486], [1.533, 6.564, 9.938], [-3.075, 3.253, 9.916], [0.043, 3.307, 9.997], [-0.011, 7.614, 10.009], [-1.497, 2.212, 10.02], [1.533, 2.179, 10.019], [-1.518, 6.482, 10.068], [3.102, 3.24, 10.062], [3.117, 4.525, 11.478], [1.596, 5.564, 11.492], [-3.187, 4.26, 11.452], [-1.482, 1.176, 11.541], [0.003, 0.023, 11.566], [1.532, 1.098, 11.547], [0.117, 4.35, 11.597], [-1.559, 5.307, 11.643], [3.073, 2.291, 12.811], [2.146, 6.763, 12.973], [-0.233, 7.0, 13.347], [0.374, 2.571, 13.338], [4.472, 4.936, 13.71], [-1.66, 4.195, 13.717], [-4.932, 4.438, 14.746], [1.292, 4.6, 14.751], [-3.192, 2.305, 15.382], [2.64, 2.299, 15.584], [-0.899, 6.681, 15.826], [-0.564, 2.365, 15.962], [-2.786, 4.495, 17.042], [3.46, 4.537, 17.075], [-0.066, 0.132, 17.345], [-0.171, 4.565, 17.421], [1.418, 6.668, 18.017], [1.483, 2.385, 18.162], [-1.632, 6.7, 19.194], [-1.622, 2.362, 19.225], [-3.209, 4.534, 19.817], [2.956, 4.539, 19.848], [-5.794, 4.526, 20.131], [0.366, 4.548, 20.174], [2.344, 6.736, 21.383], [2.406, 2.344, 21.433], [-0.244, 6.722, 21.733], [-0.178, 2.356, 21.724], [-1.789, 4.502, 22.376], [4.363, 4.576, 22.334], [-4.856, 4.515, 23.546], [1.255, 4.567, 23.409], [-3.273, 2.412, 24.149], [2.787, 2.325, 24.224], [-0.741, 6.731, 24.487], [-0.658, 2.34, 24.528]]}}, {"contact_face": "(010)", "contact_strains_percent": [5.9, -6.8], "area_angstrom2": 53.6, "formula": "C48Pt12Sc24Si48", "electron_barrier_eV": 0.51, "hole_barrier_eV": 1.71, "interface_energy_J_per_m2": 1.38, "k_mesh": [4, 4, 1], "largest_force_eV_per_angstrom": 0.102, "relaxation_settled": true, "thickest_mixed_layer_angstrom": 0.0, "contact_atoms": 36, "contact_atoms_over_3.6_angstrom_from_the_semiconductors": 24, "structure_from_the_learned_potential": {"lattice_angstrom": [[6.157, 0.0, 0.0], [0.0, 8.707, 0.0], [-1.123, 2.184, 32.073]], "species": ["Sc", "Pt", "Sc", "Sc", "Pt", "Sc", "Sc", "Pt", "Sc", "Pt", "Sc", "Sc", "C", "C", "C", "Si", "Si", "C", "Si", "Si", "Si", "C", "C", "Si", "Si", "C", "Si", "C", "Si", "C", "Si", "C", "Si", "C", "Si", "C", "Si", "C", "Si", "C", "Si", "C", "Si", "C", "Si", "C", "Si", "C", "Si", "C", "Si", "C", "Si", "C", "Si", "C", "Si", "C", "Si", "C", "Si", "C", "Si", "C", "Si", "C", "Si", "C", "Si", "C", "Si", "C", "Si", "C", "Si", "C", "Si", "C", "Si", "C", "Si", "C", "Si", "C", "Si", "C", "Si", "C", "Si", "C", "Si", "C", "C", "Si", "C", "Si", "Si", "C", "C", "Si", "Si", "Si", "C", "Si", "Si", "C", "C", "C", "Sc", "Sc", "Pt", "Sc", "Pt", "Sc", "Sc", "Sc", "Pt", "Sc", "Pt", "Sc", "Sc", "Sc", "Sc", "Pt", "Pt", "Sc", "Pt", "Sc", "Sc", "Sc", "Pt", "Sc"], "cartesian_positions_angstrom": [[1.319, 7.63, -12.769], [2.792, 5.045, -12.662], [5.441, 5.282, -12.719], [4.485, 0.115, -12.707], [5.877, 2.462, -12.633], [2.278, 2.255, -12.506], [3.217, 6.88, -10.622], [6.037, 6.523, -10.51], [4.426, 3.657, -10.432], [3.02, 0.9, -10.237], [0.129, 0.653, -10.206], [1.339, 4.235, -10.128], [6.131, 3.087, -8.616], [3.079, 3.35, -8.484], [3.102, 7.644, -8.5], [1.672, 2.109, -8.425], [1.495, 6.671, -8.451], [0.015, 7.78, -8.426], [4.49, 2.082, -8.393], [4.706, 6.646, -8.395], [6.15, 4.284, -7.023], [1.512, 5.427, -7.001], [4.648, 5.432, -6.958], [3.084, 4.394, -6.963], [3.077, 8.669, -6.918], [1.567, 1.083, -6.87], [0.005, 0.046, -6.89], [4.589, 1.067, -6.859], [4.632, 6.518, -5.386], [3.079, 3.298, -5.4], [4.607, 2.198, -5.366], [3.076, 7.584, -5.391], [1.524, 6.513, -5.4], [6.158, 3.268, -5.418], [1.552, 2.197, -5.369], [6.159, 7.619, -5.385], [0.0, 0.0, -3.848], [4.618, 5.442, -3.848], [0.0, 4.354, -3.848], [4.618, 1.088, -3.848], [3.079, 0.0, -3.848], [1.539, 5.442, -3.848], [3.079, 4.354, -3.848], [1.539, 1.088, -3.848], [1.539, 2.177, -2.309], [0.0, 7.619, -2.309], [1.539, 6.531, -2.309], [0.0, 3.265, -2.309], [4.618, 2.177, -2.309], [3.079, 7.619, -2.309], [4.618, 6.531, -2.309], [3.079, 3.265, -2.309], [3.079, 4.354, -0.77], [1.539, 1.088, -0.77], [3.079, 0.0, -0.77], [1.539, 5.442, -0.77], [6.157, 4.354, -0.77], [4.618, 1.088, -0.77], [6.157, 0.0, -0.77], [4.618, 5.442, -0.77], [4.618, 6.531, 0.77], [3.079, 3.265, 0.77], [4.618, 2.177, 0.77], [3.079, 7.619, 0.77], [1.539, 6.531, 0.77], [0.0, 3.265, 0.77], [1.539, 2.177, 0.77], [0.0, 7.619, 0.77], [0.0, 0.0, 2.309], [4.618, 5.442, 2.309], [0.0, 4.354, 2.309], [4.618, 1.088, 2.309], [3.079, 0.0, 2.309], [1.539, 5.442, 2.309], [3.079, 4.354, 2.309], [1.539, 1.088, 2.309], [1.539, 2.177, 3.848], [0.0, 7.619, 3.848], [1.539, 6.531, 3.848], [0.0, 3.265, 3.848], [4.618, 2.177, 3.848], [3.079, 7.619, 3.848], [4.618, 6.531, 3.848], [3.079, 3.265, 3.848], [3.094, 4.336, 5.4], [1.539, 1.12, 5.399], [3.066, 0.02, 5.37], [1.542, 5.406, 5.39], [-0.014, 4.34, 5.387], [4.616, 1.09, 5.417], [0.012, 0.02, 5.366], [4.617, 5.441, 5.384], [0.029, 7.597, 6.859], [4.612, 6.576, 6.891], [3.05, 7.612, 6.871], [1.541, 6.491, 6.918], [1.534, 2.215, 6.963], [6.126, 3.252, 6.957], [3.106, 3.249, 6.998], [4.624, 2.106, 7.022], [6.067, 4.464, 8.393], [0.127, 8.617, 8.39], [4.6, 5.598, 8.423], [3.12, 4.492, 8.449], [2.949, 8.634, 8.428], [1.513, 5.461, 8.496], [1.542, 1.172, 8.483], [4.644, 0.906, 8.616], [3.288, 2.061, 10.122], [4.499, 7.18, 10.202], [1.591, 7.439, 10.259], [0.21, 1.456, 10.454], [4.747, 4.344, 10.515], [1.397, 4.709, 10.621], [2.357, 0.084, 12.515], [0.146, 6.657, 12.703], [4.914, 0.29, 12.641], [5.349, 3.114, 12.722], [1.844, 2.874, 12.657], [3.313, 5.458, 12.766], [0.291, 1.044, 14.853], [3.318, 2.192, 14.931], [1.194, 4.534, 14.884], [4.705, 4.645, 14.956], [1.661, 7.382, 14.896], [4.262, 7.483, 14.952], [1.846, 3.027, 17.18], [0.191, 6.544, 17.145], [5.404, 3.138, 17.127], [2.313, 0.178, 17.189], [4.959, 0.295, 17.122], [3.215, 5.396, 17.226]]}, "structure_relaxed_in_r2scan": {"lattice_angstrom": [[6.157, 0.0, 0.0], [0.0, 8.707, 0.0], [-1.084, 2.2, 32.025]], "species": ["Sc", "Pt", "Sc", "Sc", "Pt", "Sc", "Sc", "Pt", "Sc", "Pt", "Sc", "Sc", "C", "C", "C", "Si", "Si", "C", "Si", "Si", "Si", "C", "C", "Si", "Si", "C", "Si", "C", "Si", "C", "Si", "C", "Si", "C", "Si", "C", "Si", "C", "Si", "C", "Si", "C", "Si", "C", "Si", "C", "Si", "C", "Si", "C", "Si", "C", "Si", "C", "Si", "C", "Si", "C", "Si", "C", "Si", "C", "Si", "C", "Si", "C", "Si", "C", "Si", "C", "Si", "C", "Si", "C", "Si", "C", "Si", "C", "Si", "C", "Si", "C", "Si", "C", "Si", "C", "Si", "C", "Si", "C", "Si", "C", "C", "Si", "C", "Si", "Si", "C", "C", "Si", "Si", "Si", "C", "Si", "Si", "C", "C", "C", "Sc", "Sc", "Pt", "Sc", "Pt", "Sc", "Sc", "Sc", "Pt", "Sc", "Pt", "Sc", "Sc", "Sc", "Sc", "Pt", "Pt", "Sc", "Pt", "Sc", "Sc", "Sc", "Pt", "Sc"], "cartesian_positions_angstrom": [[1.345, 7.61, -12.763], [2.842, 4.878, -12.643], [5.417, 5.333, -12.692], [4.521, 0.068, -12.704], [5.909, 2.511, -12.647], [2.255, 2.127, -12.481], [3.23, 6.845, -10.62], [6.076, 6.498, -10.442], [4.397, 3.561, -10.467], [3.103, 0.853, -10.219], [0.115, 0.681, -10.207], [1.277, 4.178, -10.188], [6.123, 3.081, -8.623], [3.074, 3.376, -8.49], [3.1, 7.632, -8.521], [1.689, 2.103, -8.454], [1.481, 6.654, -8.454], [0.015, 7.794, -8.438], [4.475, 2.077, -8.389], [4.717, 6.646, -8.384], [6.148, 4.281, -7.022], [1.505, 5.433, -6.981], [4.651, 5.438, -6.953], [3.08, 4.403, -6.965], [3.075, 8.662, -6.926], [1.572, 1.085, -6.88], [0.005, 0.058, -6.894], [4.583, 1.068, -6.852], [4.633, 6.52, -5.388], [3.079, 3.302, -5.398], [4.604, 2.197, -5.366], [3.075, 7.584, -5.391], [1.521, 6.514, -5.4], [6.158, 3.263, -5.413], [1.554, 2.194, -5.377], [6.159, 7.626, -5.385], [0.0, 0.0, -3.848], [4.618, 5.442, -3.848], [0.0, 4.354, -3.848], [4.618, 1.088, -3.848], [3.079, 0.0, -3.848], [1.539, 5.442, -3.848], [3.079, 4.354, -3.848], [1.539, 1.088, -3.848], [1.539, 2.177, -2.309], [0.0, 7.619, -2.309], [1.539, 6.531, -2.309], [0.0, 3.265, -2.309], [4.618, 2.177, -2.309], [3.079, 7.619, -2.309], [4.618, 6.531, -2.309], [3.079, 3.265, -2.309], [3.079, 4.354, -0.77], [1.539, 1.088, -0.77], [3.079, 0.0, -0.77], [1.539, 5.442, -0.77], [6.157, 4.354, -0.77], [4.618, 1.088, -0.77], [6.157, 0.0, -0.77], [4.618, 5.442, -0.77], [4.618, 6.531, 0.77], [3.079, 3.265, 0.77], [4.618, 2.177, 0.77], [3.079, 7.619, 0.77], [1.539, 6.531, 0.77], [0.0, 3.265, 0.77], [1.539, 2.177, 0.77], [0.0, 7.619, 0.77], [0.0, 0.0, 2.309], [4.618, 5.442, 2.309], [0.0, 4.354, 2.309], [4.618, 1.088, 2.309], [3.079, 0.0, 2.309], [1.539, 5.442, 2.309], [3.079, 4.354, 2.309], [1.539, 1.088, 2.309], [1.539, 2.177, 3.848], [0.0, 7.619, 3.848], [1.539, 6.531, 3.848], [0.0, 3.265, 3.848], [4.618, 2.177, 3.848], [3.079, 7.619, 3.848], [4.618, 6.531, 3.848], [3.079, 3.265, 3.848], [3.097, 4.338, 5.4], [1.539, 1.125, 5.398], [3.063, 0.018, 5.377], [1.543, 5.408, 5.391], [-0.016, 4.343, 5.389], [4.617, 1.087, 5.413], [0.014, 0.02, 5.367], [4.616, 5.45, 5.385], [0.035, 7.6, 6.853], [4.613, 6.59, 6.895], [3.045, 7.617, 6.881], [1.542, 6.487, 6.926], [1.537, 2.227, 6.965], [6.124, 3.262, 6.953], [3.113, 3.257, 6.981], [4.626, 2.105, 7.023], [6.058, 4.47, 8.384], [0.142, 8.61, 8.391], [4.603, 5.619, 8.438], [3.136, 4.479, 8.455], [2.929, 8.636, 8.456], [1.517, 5.455, 8.52], [1.544, 1.2, 8.491], [4.651, 0.906, 8.625], [3.341, 2.006, 10.189], [4.501, 7.216, 10.209], [1.514, 7.394, 10.23], [0.221, 1.388, 10.469], [4.7, 4.327, 10.444], [1.386, 4.677, 10.62], [2.36, -0.034, 12.488], [0.095, 6.612, 12.705], [4.865, 0.347, 12.651], [5.357, 3.166, 12.695], [1.776, 2.721, 12.647], [3.27, 5.445, 12.766], [0.342, 1.021, 14.806], [3.369, 2.134, 14.897], [1.225, 4.434, 14.857], [4.711, 4.666, 14.907], [1.673, 7.29, 14.84], [4.265, 7.512, 14.951], [1.854, 2.94, 17.192], [0.157, 6.491, 17.134], [5.42, 3.164, 17.079], [2.302, 0.081, 17.173], [4.971, 0.32, 17.122], [3.184, 5.381, 17.228]]}}], "notes_on_the_results": {"notes": ["the search could add or remove atoms at the chemical potentials given, as if from a reservoir, and the interface energy includes what that gained; had the two crystals been their only source, with pure elements left over, the same cells would give 1.50 J/m², or less if those elements reacted in turn"]}, "run_times": ["structure search with the learned potential PET-MAD, 2 runs (132 to 168 atoms): 476 to 554 s each on 16 vCPUs (Intel Xeon).", "r²SCAN relaxation in our DFT code, 2 runs (132 to 168 atoms): 74 to 119 s each on 16 vCPUs (AMD EPYC).", "r²SCAN single point in our DFT code (168 atoms): 374 s on 16 vCPUs (AMD EPYC).", "r²SCAN single point in our DFT code (132 atoms): 84 s on 16 vCPUs (AMD EPYC)."]}